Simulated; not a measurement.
{"material": "amorphous Ca₀.₈La₀.₂O₁.₁ on Si", "family": "amorphous insulators on silicon, germanium and other cubic channels", "design": {"channel": "Si", "host": "Ca", "guest": "La", "share": 0.2, "nitrogen": 0}, "what": "band alignment of amorphous Ca₀.₈La₀.₂O₁.₁ and Si(001), as the mean of 10 stacks", "method": "A stack is periodic, with two abrupt interfaces on Si(001), and has no native oxide, interlayer, hydrogen or fixed charge. The insulator has just enough extra anions to take the electrons of the faces' cut bonds. The insulator was melted and quenched between the faces by the learned potential PET-MAD, with every mass set to 25 u, under restraints that keep the channel whole, its back bonds free of anions, the anions apart and the film unpolarised. Then r²SCAN relaxed it for up to about eight steps at one k-point, with the channel's inner planes held, and lined up the two sides by the potentials at their atoms. The insulator's edges are medians over 6 cells of the glass alone, which PET-MAD quenched and r²SCAN relaxed. They are from PBE0 with 1/ε∞ of exact exchange, in one snapshot of PET-MAD's zero-point and 300 K vibrations. The channel's edges are HSE06's at r²SCAN's lattice, with the valence edge raised as spin–orbit coupling raises r²SCAN's. The code is our DFT code, but for the channel's lattice and spin–orbit shift and the glass's ε∞, which are VASP's. The optical permittivity is from r²SCAN in VASP.", "check_against_measurements": {"summary": "This method failed its check, against internal photoemission from one group on 12 channels and photoemission from seven groups on silicon. Between channels, a change in the insulator's conduction edge over the channel's valence edge was 0.68 eV off (root mean square), where 0.5 was allowed and predicting no change gives 0.70. A change of insulator was 0.69 eV off for electrons, against 0.64, and 0.87 for holes, against 0.92. Without silica, both were about twice as far off as predicting no change. Against internal photoemission, the conduction edges of insulators other than silica lay 0.5 eV too low on silicon, on average, and 0.5 eV too high on germanium. Barriers for holes were 0.7 eV too high on average, and Al₂O₃'s and HfO₂'s on silicon 0.9 to 2.3 eV too high. Nine of the alloy channels weren't compared, SiGe among them. The channel's gap, which the barrier for electrons subtracts, is unchecked, as are the density, the permittivity and the bonds.", "properties": {}}, "caveats": ["The potential feels no long-range field, and it sets where the ions near the interface end up, and so the interface's dipole. Melting eight pairs again in r²SCAN moved their mean barriers by up to 0.7 eV, and the standard errors leave that out.", "A stack has a gap if r²SCAN gives it over 0.3 eV at its one k-point. The others are averaged in, and the mean is unsound if they are the majority.", "By our own rule, a cell is partly crystallised if its cations' strongest Bragg peak is over half a perfect crystal's. Glassy ones have 0.15 to 0.4 of it, and some lie between.", "The hybrid's gaps of these glasses can miss those of real films by about 2 eV either way. Silica's is 9.9 eV against a measured 8.9 (Afanas'ev and Stesmans, 2000)."], "percent_of_stacks_with_a_gap": 90.0, "channel_gap_ev": 1.117, "values": {"electron_barrier_ev": 1.241, "hole_barrier_ev": 2.318, "insulator_gap_ev": 4.676, "density_g_cm3": 3.508, "optical_permittivity": 3.336}, "standard_errors_of_sampling": {"electron_barrier_ev": 0.199, "hole_barrier_ev": 0.159, "insulator_gap_ev": 0.104, "density_g_cm3": 0.073, "optical_permittivity": 0.038}, "standard_deviation_between_stacks_ev": 0.426, "with_the_glass_edges_from": {"r2scan": {"electron_barrier_ev": 0.686, "hole_barrier_ev": 1.127}, "hse06": {"electron_barrier_ev": 0.896, "hole_barrier_ev": 1.81}, "dielectric_dependent_pbe0_at_rest": {"electron_barrier_ev": 1.349, "hole_barrier_ev": 2.456}}, "partly_crystallised_but_counted_with_the_rest": {"stacks": "0 of 10", "cells_of_the_glass": "1 of 6"}, "definitions": "The barrier for holes is the channel's valence edge less the insulator's, and that for electrons is the insulator's conduction edge less the channel's. By our own rule, the glass's valence edge passes over one filled level for every 20 anions, which in oxides usually puts it 0.2 to 0.7 eV under the highest, and with nitrogen can put it further. Its conduction edge passes over up to as many empty levels that are spread over fewer than ten atoms.", "run_times": ["r²SCAN and HSE06 on the channel's crystal in our DFT code (8 atoms): 26 s on 16 vCPUs (Intel Xeon).", "melt, quench and vibrations of the glass with PET-MAD, 6 runs (105 atoms): 1,251 to 3,013 s each on 4 vCPUs (AMD EPYC, Intel Xeon).", "r²SCAN relaxation of the glass in our DFT code, 6 runs (105 atoms): 116 to 1,186 s each on 16 vCPUs (AMD EPYC, Intel Xeon).", "levels of the glass in our DFT code, once with HSE06 and twice with dielectric-dependent PBE0, 6 runs (105 atoms): 296 to 961 s each on 16 vCPUs (AMD EPYC, Intel Xeon).", "melt and quench of the insulator on the channel with PET-MAD, 10 runs (230 atoms): 523 to 1,324 s each on 16 vCPUs (AMD EPYC, Intel Xeon).", "r²SCAN relaxation of the stack in our DFT code, 10 runs (230 atoms): 202 to 426 s each on 16 vCPUs (AMD EPYC, Intel Xeon)."]}